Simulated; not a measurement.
{"formula": "TlNdTe2", "space_group": "R-3m", "property": "relaxed structure and formation energy", "method": {"name": "r²SCAN+rVV10", "program": "our DFT code", "known_error": "On compounds with a large volume per atom in our tests, it missed measured formation enthalpies by 0.06 eV per atom and volumes by 1.7% on average. Its competing phases and elements may have used one too. Put on one zero, their energies agreed within 0.13 meV per atom in nine of ten, but about one magnetic run in fifty ended in another state."}, "notes": ["A learned potential took the relaxation's first steps, and DFT finished it. No distortion of lower symmetry was looked for, except any that an order of spins or orbitals brings, so the crystal may be unstable against one.", "The values with spin–orbit coupling rest on a further run, with no atom moved. All the others leave it out. In our tests on six compounds, our DFT code and VASP differed by 0.01 eV per atom on average in the coupling's effect on the formation energy.", "The hull is built from a list of measured and predicted phases of these elements, in the same method. Most of those were relaxed by a learned potential and then loosely by DFT, which in a few left the potential's cell as it was.", "Our list of phases has no other structure of this formula, so none was compared.", "Nd is calculated as trivalent, with its 4f electrons held in the core, so their moment and levels are left out. Its PAW file is pslibrary's, regenerated with an added f projector that was set by agreement with VASP.", "Holding 4f in the core leaves false steps in formation energy from one lanthanide to the next. The energy above the hull mostly cancels these steps. A frozen 4f shell overstates the lanthanides' contraction. In our r²SCAN tests against measured cells, insulators' volumes were typically 2% too large with Pr or Nd and 1 to 2% too small with Dy to Tm, against 0.5% too large with Y, La or Lu.", "Without spin–orbit coupling, a narrow gap in r²SCAN+rVV10 of a compound of Sb, Te, Hg or Tl can be too wide as well as too narrow.", "With spin–orbit coupling a gap in r²SCAN+rVV10 is usually too narrow, so it needn't be nearer the real one than the gap without.", "Its values with spin–orbit coupling are our DFT code's without it, plus the changes that VASP finds in r²SCAN, since our DFT code can't add it with our PAW files that hold 4f electrons in the core."], "values": {"formation_energy_eV_per_atom": -1.254, "energy_above_hull_meV_per_atom": 0, "band_gap_eV": 0.71, "gap_is_direct": false, "least_direct_gap_eV": 1.49, "density_g_per_cm3": 6.99, "volume_Å3_per_atom": 35.86, "magnetic_order_without_4f_moments": "none", "formation_energy_with_spin_orbit_eV_per_atom": -1.217, "band_gap_with_spin_orbit_eV": 0.6, "least_direct_gap_with_spin_orbit_eV": 1.32, "dimensions_of_bonding": 3, "is_polar": false, "nearest_neighbours_Å": {"Nd–Te": 3.18, "Tl–Te": 3.44}, "neighbours": {"Tl": "6 Te at 3.44 Å [TlTe₆ octahedron, angles 82 to 98°]", "Nd": "6 Te at 3.18 Å [NdTe₆ octahedron]", "Te": "3 Nd at 3.18 Å and 3 Tl at 3.44 Å"}, "lowest_mixture_of_other_formulas": [{"formula": "Nd2Te3", "space_group": "Pnma", "share_of_atoms": 0.556, "formation_energy_eV_per_atom": -1.743, "structure_is_from": "the Materials Project"}, {"formula": "Tl9NdTe6", "space_group": "I4/m", "share_of_atoms": 0.444, "formation_energy_eV_per_atom": -0.578, "structure_is_by_analogy": true}], "energy_above_that_mixture_meV_per_atom": -29}, "measured": ["Measured: density 6.9 g/cm³ (α-NaFeO2 type, X-ray density)."], "structure": {"cell": {"a": 4.529, "c": 24.226}, "sites": [["Tl", "3a", 0, 0, 0], ["Nd", "3b", 0, 0, 0.5], ["Te", "6c", 0, 0, 0.2412]], "relaxed_in": "r²SCAN+rVV10", "before_relaxation": {"source": "a calculated one from the Materials Project", "space_group": "R-3m", "cell": {"a": 4.581, "c": 24.319}, "sites": [["Tl", "3a", 0, 0, 0], ["Nd", "3b", 0, 0, 0.5], ["Te", "6c", 0, 0, 0.2405]]}}, "notes_on_the_results": {"notes": ["Through its 6 Te, Tl shares edges with 6 Tl and 6 Nd, and corners with 6 Nd. Through its 6 Te, Nd shares edges with 6 Tl and 6 Nd, and corners with 6 Tl.", "The formation energy is relative to hcp Tl, double hcp Nd and trigonal Te.", "The relaxed crystal is itself among the listed phases, one from the Materials Project, and the Materials Project or the COD lists a sample in its space group.", "No moments survive from a start with parallel spins.", "The band gap is indirect, from the zone-boundary point k = (0, 0, 1.5) to the zone-boundary point k = (0, 0.5, 1). The least direct gap lies at the zone-boundary point k = (0, 0, 1.5). Here k is in the reciprocal axes of the conventional cell.", "In VASP's r²SCAN, the gap with spin–orbit coupling is 0.64 eV, against 0.75 eV without it. Its band edges weren't searched for again with spin–orbit coupling, so its gap with that may be too wide."]}, "run_times": {"relaxation_and_ground_state": ["Our DFT code, r²SCAN+rVV10 single point (4 atoms, 64 k-points, spin-polarised): 8 s on 4 vCPUs (AMD EPYC).", "Our DFT code, r²SCAN+rVV10 relaxation, 2 runs (4 atoms, 5 steps): 9 s (64 k-points) and 14 s (256 k-points) on 4 vCPUs.", "Our DFT code, r²SCAN+rVV10 single point with band energies, 2 runs (4 atoms, 196 k-points): 6 s (bands at 8 k-points) and 10 s (bands at 98 k-points) on 4 vCPUs (AMD EPYC)."]}}